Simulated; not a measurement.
{"material": "AlN with Sc on 33.3% of the cation sites, with the dopants filling adjacent basal planes in turn, stress-free", "series": ["AlN with 16 Sc on cation sites, in a cell of 48 formula units, stress-free: the dopants' arrangement changes", "AlN with n Sc on cation sites, in a cell of 48 formula units, with the dopants filling adjacent basal planes in turn, stress-free: the number n changes"], "method": "Plane-wave PAW DFT in our DFT code, with static nuclei, in a neutral periodic cell of 48 formula units, Al32Sc16N48. Structures were searched with the learned potential PET-MAD, which also proposed the steps, and relaxed on r²SCAN+rVV10's forces at the k-point (¼, ¼, ¼). Values in r²SCAN, PBEsol and LDA are each relaxed again in that functional, on its own lattice, and HSE06's are single points on the r²SCAN+rVV10 structures. Energies, gaps and charges are taken on four k-points that include Γ, after a search for lower electronic states, which also tries spin in the main method, and in the others if the gap is narrow. A gap is between the last filled and the first empty level there, a defect's included. The smooth cutoff is centred at 570 eV, or 510 eV in HSE06. The cell's size and c/a are free, and it keeps its hexagonal or cubic shape. Coordinations are Hoppe's effective ones, with their weighted bond lengths. The layered structure is the wurtzite's own cell, relaxed with each column's mean buckling held at zero, so it needn't be a minimum. Rock salt and zinc blende have a quasi-random arrangement of their own. Two cells' levels are lined up by the mean electrostatic potential at their N atoms. There is no vibrational, surface or interface energy.", "known_errors": ["The checks against measurements give mean differences, for r²SCAN+rVV10 unless another method is named. Our marks were set beforehand. A value's is in brackets, and changes between compositions or stresses have to be within 50% of their size, with 80% going the right way.", "The lattice constant a, against AlScN and GaScN films: 0.8% off on 13 values (mark 1%); the changes are 31% off; 9 of 9 go the right way. This met our marks.", "The ratio c/a, against AlScN, AlBN, GaScN and ZnMgO films: 0.9% off on 20 values (mark 1.5%); the changes are 33% off; 12 of 12 go the right way. This met our marks.", "The HSE06 gap, against AlScN, AlBN, AlYN and ZnMgO films: 12% off on 13 values (mark 10%); the changes are 39% off; 7 of 8 go the right way. This missed our marks.", "The dopant's share past which rock salt is lower than wurtzite, against where it first appears in films: 33% off on 4 values (mark 25%). This missed our marks. It's 49% against 35 to 40% in AlScN, 37% against 58% in ZnMgO, and 19% against 30% in AlCrN.", "Other dopants weren't checked, nor the effects of vacancies or strain.", "VASP's r²SCAN+rVV10 differs by 1% on 7 energies (of 339 meV per formula unit on average).", "In undoped crystals, on 33 energies (of 350 meV per formula unit on average), the differences from the RPA are 3% for r²SCAN+rVV10, 5% for r²SCAN, 9% for PBEsol, 6% for LDA and 4% for HSE06.", "A doped cell's stress-free phases are searched twice, the second time harder. So a lower form may remain.", "Another quasi-random arrangement of the dopants changed 36 energies between phases by 5% on average, and 27 meV per formula unit at most."], "energy_over_the_wurtzite_phase_meV_per_formula_unit": {"layered hexagonal (held flat)": {"r²SCAN+rVV10": 68.2, "r²SCAN": 79.6, "PBEsol": 36.0, "LDA": 25.0, "HSE06": 65.3, "methods_agree_on_the_sign": "yes"}, "rock salt": {"r²SCAN+rVV10": 42.2, "r²SCAN": 89.1, "PBEsol": -21.9, "LDA": -47.2, "HSE06": 49.7, "methods_agree_on_the_sign": "no"}, "zinc blende": {"r²SCAN+rVV10": 43.9, "r²SCAN": 43.8, "PBEsol": 50.6, "LDA": 52.7, "HSE06": 47.6, "methods_agree_on_the_sign": "yes"}}, "lowest_of_these": {"r²SCAN+rVV10": "wurtzite", "r²SCAN": "wurtzite", "PBEsol": "rock salt", "LDA": "rock salt", "HSE06": "wurtzite"}, "changes": {"from": "AlN with Sc on 33.3% of the cation sites, stress-free", "the wurtzite phase's own energy, in meV per formula unit": {"r²SCAN+rVV10": 59.7, "r²SCAN": 58.3, "PBEsol": 48.3, "LDA": 50.5, "HSE06": 59.3, "methods_agree_on_the_sign": "yes"}, "the layered hexagonal (held flat) phase's energy over the wurtzite phase's, in meV per formula unit": {"r²SCAN+rVV10": -7.4, "r²SCAN": -6.7, "PBEsol": -4.7, "LDA": -6.0, "HSE06": -8.8, "methods_agree_on_the_sign": "yes"}, "the rock salt phase's energy over the wurtzite phase's, in meV per formula unit": {"r²SCAN+rVV10": -59.7, "r²SCAN": -58.3, "PBEsol": -48.3, "LDA": -50.5, "HSE06": -59.3, "methods_agree_on_the_sign": "yes"}, "the zinc blende phase's energy over the wurtzite phase's, in meV per formula unit": {"r²SCAN+rVV10": -59.7, "r²SCAN": -58.3, "PBEsol": -48.3, "LDA": -50.5, "HSE06": -59.3, "methods_agree_on_the_sign": "yes"}, "the wurtzite phase's gap, in eV": {"r²SCAN+rVV10": -0.19, "r²SCAN": -0.22, "PBEsol": -0.09, "LDA": -0.07, "HSE06": -0.19, "methods_agree_on_the_sign": "yes"}, "the wurtzite phase's last filled and first empty levels, in eV": {"HSE06": [-0.01, -0.19]}}, "phases": {"wurtzite": {"search": "PET-MAD relaxed 51 starts, of which 51 kept this phase, and r²SCAN+rVV10 refined 2.", "r²SCAN+rVV10": {"a_A": 3.231, "c_A": 5.14, "c_over_a": 1.591, "mean_u": 0.384, "least_and_most_buckling_of_a_column_A": [0.53, 0.68], "volume_per_cation_site_A3": 23.23, "by_element": {"Sc": {"coordination": 3.9, "bond_A": 2.04, "bader_charge_e": 1.85}, "Al": {"coordination": 4.0, "bond_A": 1.921, "bader_charge_e": 2.49}, "N": {"coordination": 3.9, "bond_A": 1.953, "bader_charge_e": -2.28}}}, "r²SCAN": {"a_A": 3.235, "c_A": 5.149}, "PBEsol": {"a_A": 3.236, "c_A": 5.127}, "LDA": {"a_A": 3.21, "c_A": 5.083}, "gap_eV": {"r²SCAN+rVV10": 3.51, "r²SCAN": 3.53, "PBEsol": 3.1, "LDA": 3.07, "HSE06": 4.39}}, "layered hexagonal (held flat)": {"r²SCAN+rVV10": {"a_A": 3.465, "c_A": 4.217, "c_over_a": 1.217, "mean_u": 0.5, "least_and_most_buckling_of_a_column_A": [0.0, 0.0], "volume_per_cation_site_A3": 21.92, "by_element": {"Sc": {"coordination": 4.6, "bond_A": 2.07, "bader_charge_e": 1.87}, "Al": {"coordination": 4.8, "bond_A": 2.002, "bader_charge_e": 2.51}, "N": {"coordination": 4.7, "bond_A": 2.022, "bader_charge_e": -2.3}}}, "r²SCAN": {"a_A": 3.47, "c_A": 4.222}, "PBEsol": {"a_A": 3.468, "c_A": 4.21}, "LDA": {"a_A": 3.441, "c_A": 4.17}, "gap_eV": {"r²SCAN+rVV10": 2.51, "r²SCAN": 2.54, "PBEsol": 2.09, "LDA": 2.04, "HSE06": 3.37}, "last_filled_and_first_empty_levels'_shifts_from_the_wurtzite_phase_eV": {"HSE06": [1.01, -0.01]}}, "rock salt": {"search": "PET-MAD relaxed 51 starts, of which 51 kept this phase, and r²SCAN+rVV10 refined 2.", "r²SCAN+rVV10": {"a_A": 4.212, "volume_per_cation_site_A3": 18.68, "by_element": {"Al": {"coordination": 5.9, "bond_A": 2.068, "bader_charge_e": 2.52}, "Sc": {"coordination": 5.9, "bond_A": 2.161, "bader_charge_e": 1.89}, "N": {"coordination": 5.8, "bond_A": 2.095, "bader_charge_e": -2.31}}}, "r²SCAN": {"a_A": 4.218}, "PBEsol": {"a_A": 4.211}, "LDA": {"a_A": 4.176}, "gap_eV": {"r²SCAN+rVV10": 1.71, "r²SCAN": 1.73, "PBEsol": 1.22, "LDA": 1.15, "HSE06": 2.5}, "last_filled_and_first_empty_levels'_shifts_from_the_wurtzite_phase_eV": {"HSE06": [1.14, -0.75]}}, "zinc blende": {"search": "PET-MAD relaxed 51 starts, of which 51 kept this phase, and r²SCAN+rVV10 refined 2.", "r²SCAN+rVV10": {"a_A": 4.531, "volume_per_cation_site_A3": 23.25, "by_element": {"Al": {"coordination": 4.0, "bond_A": 1.91, "bader_charge_e": 2.48}, "Sc": {"coordination": 4.0, "bond_A": 2.073, "bader_charge_e": 1.86}, "N": {"coordination": 3.8, "bond_A": 1.949, "bader_charge_e": -2.28}}}, "r²SCAN": {"a_A": 4.537}, "PBEsol": {"a_A": 4.532}, "LDA": {"a_A": 4.495}, "gap_eV": {"r²SCAN+rVV10": 3.29, "r²SCAN": 3.32, "PBEsol": 2.8, "LDA": 2.8, "HSE06": 4.07}, "last_filled_and_first_empty_levels'_shifts_from_the_wurtzite_phase_eV": {"HSE06": [-0.19, -0.51]}}}, "r²SCAN+rVV10_structure_of_the_wurtzite_phase": {"cell_A": [[9.693, 0.0, 0.0], [0.0, 11.192, 0.0], [0.0, 0.0, 10.28]], "fractional_positions": {"Sc": "0.0000 0.9992 0.0012; 0.1665 0.2462 0.9931; 0.1671 0.4136 0.2574; 0.9999 0.5035 0.9881; 0.1649 0.7528 0.9951; 0.3334 0.0002 0.0005; 0.5000 0.2484 0.0008; 0.3354 0.4982 0.9886; 0.5000 0.7536 0.9868; 0.3336 0.6692 0.2572; 0.6666 0.0002 0.0005; 0.8335 0.2462 0.9931; 0.8327 0.4135 0.2574; 0.6645 0.4981 0.9885; 0.8350 0.7528 0.9951; 0.6666 0.6692 0.2571", "Al": "0.0001 0.1601 0.2626; 0.0000 0.9998 0.5016; 0.1665 0.2484 0.5054; 0.0000 0.1644 0.7403; 0.1665 0.4154 0.7399; 0.0000 0.6751 0.2603; 0.1653 0.9198 0.2639; 0.0000 0.5020 0.5075; 0.1659 0.7517 0.5044; 0.0000 0.6693 0.7399; 0.1667 0.9184 0.7404; 0.3328 0.1626 0.2637; 0.5000 0.4099 0.2608; 0.3330 0.0001 0.5015; 0.5000 0.2489 0.5003; 0.3345 0.1657 0.7404; 0.4999 0.4135 0.7397; 0.5001 0.9218 0.2630; 0.3346 0.4995 0.5077; 0.5000 0.7520 0.5092; 0.3321 0.6676 0.7400; 0.5000 0.9200 0.7402; 0.6673 0.1626 0.2637; 0.6671 0.0001 0.5015; 0.8336 0.2484 0.5054; 0.6655 0.1657 0.7404; 0.8334 0.4153 0.7399; 0.8348 0.9198 0.2639; 0.6654 0.4995 0.5077; 0.8341 0.7517 0.5044; 0.6679 0.6676 0.7400; 0.8333 0.9184 0.7404", "N": "0.0001 0.9989 0.2114; 0.1655 0.2346 0.2017; 0.0000 0.1670 0.4495; 0.1666 0.4170 0.4604; 0.0000 0.9996 0.6862; 0.1666 0.2483 0.6901; 0.0000 0.1627 0.9221; 0.1660 0.4141 0.9241; 0.9999 0.5154 0.1951; 0.1575 0.7600 0.2031; 0.0000 0.6676 0.4487; 0.1668 0.9169 0.4496; 0.0000 0.5017 0.6922; 0.1661 0.7517 0.6887; 0.0000 0.6709 0.9205; 0.1669 0.9196 0.9234; 0.3332 0.0000 0.2113; 0.5001 0.2441 0.2120; 0.3323 0.1668 0.4494; 0.5000 0.4166 0.4487; 0.3331 0.0004 0.6863; 0.5000 0.2487 0.6852; 0.3357 0.1652 0.9234; 0.4999 0.4112 0.9203; 0.3449 0.4921 0.1949; 0.5001 0.7663 0.1927; 0.3342 0.6669 0.4603; 0.5000 0.9164 0.4497; 0.3343 0.4994 0.6921; 0.5000 0.7520 0.6936; 0.3310 0.6676 0.9241; 0.5000 0.9221 0.9221; 0.6669 0.0000 0.2113; 0.8347 0.2346 0.2017; 0.6678 0.1668 0.4494; 0.8335 0.4170 0.4603; 0.6668 0.0004 0.6863; 0.8334 0.2483 0.6901; 0.6643 0.1652 0.9234; 0.8339 0.4141 0.9241; 0.6549 0.4921 0.1948; 0.8427 0.7601 0.2031; 0.6659 0.6669 0.4603; 0.8333 0.9170 0.4496; 0.6657 0.4994 0.6921; 0.8339 0.7517 0.6887; 0.6690 0.6676 0.9241; 0.8330 0.9196 0.9234"}}, "run_times": ["one phase's search with PET-MAD, and its r²SCAN+rVV10 relaxations in our DFT code, 4 runs (96 atoms): 112 to 160 s each on 8 vCPUs (AMD EPYC).", "one phase's search with PET-MAD, and its r²SCAN+rVV10 relaxations in our DFT code, 2 runs (96 atoms): 136 to 164 s each on 4 vCPUs (AMD EPYC).", "one route's r²SCAN+rVV10 relaxations and elastic bands in our DFT code, with starts and steps from PET-MAD (96 atoms): 2,981 s on 8 vCPUs (Intel Xeon).", "r²SCAN+rVV10 single points in our DFT code, with a search for lower electronic states and Bader charges (96 atoms): 777 s on 8 vCPUs (Intel Xeon).", "the phases, bands and saddle relaxed again in r²SCAN, in our DFT code, with steps from PET-MAD (96 atoms): 743 s on 8 vCPUs (Intel Xeon).", "r²SCAN single points in our DFT code, with a search for lower electronic states (96 atoms): 247 s on 8 vCPUs (AMD EPYC).", "the phases, bands and saddle relaxed again in PBEsol, in our DFT code, with steps from PET-MAD (96 atoms): 583 s on 8 vCPUs (Intel Xeon).", "PBEsol single points in our DFT code, with a search for lower electronic states (96 atoms): 56 s on 8 vCPUs (AMD EPYC).", "the phases, bands and saddle relaxed again in LDA, in our DFT code, with steps from PET-MAD (96 atoms): 1,083 s on 8 vCPUs (Intel Xeon).", "LDA single points in our DFT code, with a search for lower electronic states (96 atoms): 117 s on 8 vCPUs (Intel Xeon).", "HSE06 single points in our DFT code, with a search for lower electronic states (96 atoms): 2,419 s on 16 vCPUs (Intel Xeon)."]}